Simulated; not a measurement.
{"formula": "Rb2Cu(H2P2O7)2·2H2O", "space_group": "P-1", "property": "electronic permittivity and Born charges", "method": {"name": "HSE06 perturbation theory, with the ions held, on the structure from r²SCAN, in its magnetic order", "program": "dft", "known_error": "In our tests of HSE06 on 15 magnetic insulators, beside four in which it gave no value or didn't finish, the electronic permittivity was typically 6% from the measured one, and no crystal's mean error was much over 10%, except in two compounds of Eu, whose values were 20 and 51% too high, but no tested crystal was molecular or hydrogen-bonded."}, "notes": ["The indices and the reflectance, at normal incidence, hold well below the gap and above the vibrations, and the polarisability is by Clausius and Mossotti's relation. A single permittivity is a mean over directions, and the single index and the reflectance follow from the mean electronic permittivity. The principal indices are listed lowest first, and the birefringence is their spread.", "Tensors have x along a and y in the plane of a and b, and a Born tensor is that of the atom at its site's listed position, with a row for each direction of the field. An element's sites are numbered in the structure's order.", "The structure's stability wasn't tested in HSE06.", "The remaining notes are on the crystal's structure and ground state.", "r²SCAN can choose the wrong magnetic order, or give one to a crystal that really has none."], "caution": "Some of these results are doubtful; see the notes after them.", "structure": {"cell": {"a": 6.887, "b": 7.458, "c": 7.827, "alpha": 83.72, "beta": 71.87, "gamma": 84.32}, "sites": [["Rb", "2i", 0.3906, 0.7738, 0.2205], ["Cu", "1a", 0, 0, 0], ["H", "2i", 0.1154, 0.3164, 0.7636], ["H", "2i", 0.132, 0.1864, 0.6157], ["H", "2i", 0.2477, 0.4557, 0.0287], ["H", "2i", 0.4457, 0.2298, 0.3952], ["P", "2i", 0.1734, 0.2302, 0.2334], ["P", "2i", 0.2472, 0.6885, 0.7577], ["O", "2i", 0.0552, 0.2133, 0.7385], ["O", "2i", 0.0659, 0.7284, 0.6657], ["O", "2i", 0.1969, 0.1136, 0.0815], ["O", "2i", 0.2312, 0.8286, 0.887], ["O", "2i", 0.2391, 0.4956, 0.8388], ["O", "2i", 0.2648, 0.4162, 0.1536], ["O", "2i", 0.264, 0.1497, 0.3781], ["O", "2i", 0.435, 0.7122, 0.5854]], "relaxed_in": "r²SCAN", "starting_structure": "a calculated one from the Materials Project"}, "values": {"electronic_permittivity": 2.26, "refractive_index": 1.5, "principal_refractive_indices": [1.483, 1.497, 1.524], "birefringence": 0.041, "reflectance_below_the_gap": 0.04, "electronic_polarisability_Å3_per_formula_unit": 26.7, "electronic_permittivity_tensor": [[2.29, 0.02, 0.04], [0.02, 2.25, 0.03], [0.04, 0.03, 2.23]], "born_charges_e": [{"site": "Rb", "mean": 1.26, "tensor": [[1.3, -0.08, 0.02], [-0.08, 1.26, 0.02], [0.04, 0, 1.21]]}, {"site": "Cu", "mean": 2.11, "tensor": [[1.92, 0.09, 0.13], [0.07, 2.47, 0.44], [0.15, 0.42, 1.95]]}, {"site": "H1", "mean": 0.52, "tensor": [[0.47, 0.2, 0.12], [0.26, 0.74, 0.19], [0.12, 0.15, 0.35]]}, {"site": "H2", "mean": 0.55, "tensor": [[0.31, -0.02, 0.05], [-0.03, 0.32, 0.12], [-0.06, 0.2, 1.03]]}, {"site": "H3", "mean": 0.81, "tensor": [[0.42, -0.09, 0.3], [-0.28, 0.52, -0.78], [0.4, -0.27, 1.5]]}, {"site": "H4", "mean": 0.91, "tensor": [[1.95, 0.7, 0.15], [0.38, 0.46, 0.05], [0.04, 0.01, 0.33]]}, {"site": "P1", "mean": 3.31, "tensor": [[3.64, -0.08, 0.29], [0.07, 3.17, 0.22], [0.28, -0.24, 3.11]]}, {"site": "P2", "mean": 3.36, "tensor": [[3.48, -0.23, -0.22], [0.03, 3.59, -0.04], [-0.18, 0, 3.02]]}, {"site": "O1", "mean": -1.03, "tensor": [[-0.84, -0.07, -0.12], [-0.07, -1.04, -0.03], [-0.06, -0.07, -1.22]]}, {"site": "O2", "mean": -1.63, "tensor": [[-2.79, 0.45, 0], [0.38, -0.99, -0.07], [-0.03, -0.01, -1.12]]}, {"site": "O3", "mean": -1.49, "tensor": [[-1.38, -0.31, -0.36], [-0.37, -1.63, -0.6], [-0.33, -0.42, -1.44]]}, {"site": "O4", "mean": -1.48, "tensor": [[-1.16, 0.12, 0.05], [0.1, -1.87, -0.65], [0.01, -0.63, -1.4]]}, {"site": "O5", "mean": -1.6, "tensor": [[-1.15, 0.09, -0.17], [0, -2.11, 0.59], [-0.16, 0.35, -1.53]]}, {"site": "O6", "mean": -1.43, "tensor": [[-1.08, -0.27, -0.06], [-0.14, -1.66, 0.7], [-0.12, 0.54, -1.55]]}, {"site": "O7", "mean": -1.63, "tensor": [[-2.05, -0.06, -0.65], [-0.04, -1.08, 0.03], [-0.44, 0.14, -1.75]]}, {"site": "O8", "mean": -1.5, "tensor": [[-2.08, -0.39, 0.55], [-0.23, -0.92, 0.03], [0.4, 0.06, -1.51]]}]}, "ground_state": {"method": "r²SCAN", "program": "dft", "energy_above_hull_meV_per_atom": 5, "magnetic_order": "ferromagnetic", "kind_of_order_is_decided_in_this_method": false}, "notes_on_the_results": {"notes": ["Where the gap without exact exchange is narrow or closed, as it is here, HSE06's electronic permittivity can be far off.", "The remaining notes are on the crystal's structure and ground state.", "The magnetic order is undecided, since the lowest states are too close to rank with confidence.", "Without a U, the gap in r²SCAN of a compound with moments on an open d shell can be several times too narrow."]}, "run_times": {"this_property": ["HSE06 single point (31 atoms, 24 k-points, spin-polarised): 69 s on 16 vCPUs (AMD EPYC).", "HSE06 DFPT permittivity and Born charges with their ground state (31 atoms, 24 k-points, further k-points of its own for the field's response, spin-polarised): 8.8 min on 32 vCPUs (AMD EPYC).", "Together these used 5.0 vCPU-hours."]}}